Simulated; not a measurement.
{"formula": "Pd6CuSn2", "space_group": "P4_2/mnm", "property": "plasma frequency and Fermi velocity", "method": {"name": "r²SCAN", "program": "The DFT code and BoltzTraP2 26.3.1", "known_error": "In our tests on 28 metals, its plasma frequencies missed the measured ones by 13% in the median and were mostly too high, most of all in the magnets Fe and FeSn, at 1.7 and 2.6 times the measured."}, "notes": ["BoltzTraP2 interpolated the bands from 3294 irreducible k-points. The sums over the Fermi surface are at 300 K, without spin–orbit coupling. The plasma frequency is Drude's, unscreened. All electrons are taken to have one mean free path λ, which isn't calculated. Correlations that make electrons heavier are left out."], "values": {"plasma_frequency_eV": 5.26, "rms_fermi_velocity_1e5_m_per_s": 6.35, "resistivity_times_mean_free_path_1e-16_ohm_m2": 12.7, "lowest_plasma_frequency_eV": 4.88, "highest_plasma_frequency_eV": 5.44, "resistivity_times_mean_free_path_along_best_axis_1e-16_ohm_m2": 12.6, "resistivity_times_mean_free_path_along_worst_axis_1e-16_ohm_m2": 13.1}, "structure": {"cell": {"a": 8.193, "c": 4.181}, "sites": [["Pd", "4f", 0.3685, 0.3685, 0], ["Pd", "8i", 0.0242, 0.3269, 0], ["Cu", "2a", 0, 0, 0], ["Sn", "4g", 0.3038, 0.6962, 0]], "relaxed_in": "r²SCAN", "starting_structure": "a calculated one from the Alexandria database"}, "ground_state": {"method": "r²SCAN", "program": "dft", "energy_above_hull_meV_per_atom": 5, "magnetic_order": "none"}, "notes_on_the_results": {"notes": ["The plasma frequency is 5.44 eV in the ab plane and 4.88 along c, with a root mean square of 5.26. On their own k-mesh, these sums have 0.41 states per eV and atom at the Fermi level.", "The resistivity times λ is 12.6 × 10⁻¹⁶ Ω m² in the ab plane and 13.1 along c, with a harmonic mean of 12.7."]}, "run_times": {"this_property": ["r²SCAN single point with band energies, 18 runs (18 atoms, 160 k-points): from 12 s (bands at 40 k-points) to 62 s (bands at 320 k-points) on 16 vCPUs, summing to 13 min.", "BoltzTraP2, band interpolation and Boltzmann transport, 5 runs (18 atoms, 10 bands): from 8 s (40 irreducible k-points) to 21 s (1,248 irreducible k-points) on 4 vCPUs (AMD EPYC), summing to 57 s.", "BoltzTraP2, band interpolation and Boltzmann transport (18 atoms, 10 bands, 3,294 irreducible k-points): 55 s on 32 vCPUs (AMD EPYC).", "Together these used 4.0 vCPU-hours."]}}